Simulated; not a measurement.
{"formula": "Ag2CdZn3Ga2S8", "space_group": "P1", "property": "point defect", "of": {"defect": "Li on Cd's site"}, "method": {"name": "HSE06 supercell at one k-point, with the atoms held where r²SCAN left them after a search in PBEsol, and corrected for its size", "program": "VASP 6.6.1, with our DFT code for the band gap and the permittivities, and pydefect 0.10.1 for the correction", "known_error": "Only two deep acceptors' levels were checked, which were 0.06 and 0.13 eV deeper than measured; it binds localised holes less deeply than our study in r²SCAN, by up to 2 eV in the widest gaps."}, "notes": ["Charges from +1 to −1 were calculated, in a supercell of 64 atoms whose images lie 12.2 Å apart. There, at one mean-value k-point, away from Γ, VASP relaxed eight defect structures with PBEsol, and then, with r²SCAN, the best at each charge that the defect held. A relaxation stops, often at its first step in the second functional, once it is predicted to gain under 4 meV more in the first or 8 meV in the second, and that gain is counted. One that runs out of steps may have up to 50 meV left. The size correction (after Kumagai and Oba) uses a static permittivity of 8.6 to 9.0 by axis.", "This Li has no valence electron left to give once the defect's charge is −1, so at +1 the further holes are on the host's atoms, some of which may have formed a new bond. Only the nearest neighbours are listed, so longer bonds may be left out.", "The remaining notes are on the crystal's structure and ground state.", "r²SCAN puts Cu's and Ag's filled d levels too high, so such a compound's gap is typically 0.6 to 1.1 eV too narrow, and can close."], "caution": "Some of these results are doubtful; see the notes after them.", "structure": {"cell": {"a": 6.421, "b": 6.683, "c": 7.917, "alpha": 90.15, "beta": 90.03, "gamma": 89.86}, "sites": [["Ag", "1a", 0, 0, 0], ["Ag", "1a", 0.4882, 0.3203, 0.515], ["Cd", "1a", 0.9903, 0.4999, 0.2605], ["Zn", "1a", 0.4889, 0.8412, 0.2557], ["Zn", "1a", 0.4868, 0.833, 0.7584], ["Zn", "1a", 0.9888, 0.4995, 0.7581], ["Ga", "1a", 0.4896, 0.3445, 1.0032], ["Ga", "1a", 0.985, 0.9879, 0.5137], ["S", "1a", 0.3424, 0.9647, 0.5087], ["S", "1a", 0.3532, 0.5067, 0.775], ["S", "1a", 0.3851, 0.5047, 0.2431], ["S", "1a", 0.3915, 0.0129, 0.0058], ["S", "1a", 0.8438, 0.3524, 0.9934], ["S", "1a", 0.8523, 0.8547, 0.2726], ["S", "1a", 0.8528, 0.823, 0.7412], ["S", "1a", 0.8839, 0.3138, 0.5241]], "relaxed_in": "r²SCAN", "starting_structure": "a calculated one from the Materials Project"}, "values": {"host_band_gap_eV": 2.66, "stable_charges": null, "transition_levels": [{"charges": "+1/0", "above_valence_band_eV": null, "below_conduction_band_eV": null}, {"charges": "0/-1", "above_valence_band_eV": null, "below_conduction_band_eV": null}]}, "ground_state": {"method": "r²SCAN", "program": "our DFT code", "energy_above_hull_meV_per_atom": 8, "magnetic_order": "none"}, "notes_on_the_results": {"notes": ["VASP then ran HSE06 on three of the defect's structures and on the perfect cell, with the atoms held. Those are the states that were stable in r²SCAN or might become so, and the hybrid hasn't tested any other charge. The valence-band top is the perfect cell's highest level, moved by r²SCAN's step from its k-point to the true top, and the gap of 2.7 eV is HSE06's by our DFT code.", "As the Fermi level rises through the gap, the defect's charge seems to go from +1 to 0, then −1. (+1/0) isn't settled: at a charge of 0, the study in r²SCAN, with self-interaction taken out, traps its hole, and the hybrid binds it less than that study does, and by under 0.6 eV if at all, on a structure from that study. The charge of +1 may not be stable at all, since the state at a charge of 0 may lie lower. (0/−1) isn't settled: at a charge of 0, the study in r²SCAN, with self-interaction taken out, traps its hole, and the hybrid binds it less than that study does, and by under 0.6 eV if at all, on a structure from that study. Whatever that state's energy, the charges +1 and −1 cross 0.15 eV above the valence-band top and 2.52 eV below the conduction-band bottom, so the acceptor level is at least that deep.", "Counting from the valence-band top, the study from r²SCAN's energies, in the same gap, has (0/−1) at 0.39 eV. That study's energy at a charge of 0 isn't plain r²SCAN's, whose self-interaction tends to spread a carrier. The trapped hole's energy is taken from its orbital, as calculated in the same structure without that carrier.", "At a charge of −1, it has 4 S at 2.41 to 2.46 Å, where Cd had 4 S at 2.51 to 2.54 Å. At a charge of +1, it has 4 S at 2.30 to 2.46 Å, where Cd had 4 S at 2.51 to 2.54 Å, and lies 0.5 Å off the site, and one S atom has moved 1.2 Å off its site.", "With self-interaction taken out, the study in r²SCAN traps a hole 0.39 eV from the valence-band top, at a charge of 0. Methods can differ by half an eV or more on such a carrier, even on one structure.", "These further numbers aren't settled. A state at a charge of 0 isn't counted, since a carrier is bound less than in r²SCAN with its self-interaction taken out. If it is counted, then by HSE06's own states, at +1, 0 and −1, (+1/0) lies 0.09 eV above the valence-band top, and (0/−1) lies 0.21 eV above the valence-band top. The energy of so spread a hole depends on the cell. At its one k-point, the perfect crystal's highest filled level lies 0.10 eV below the valence-band top, and the hole gains up to 0.10 eV by exchange with itself.", "No starting structure put a second hole into the first one's distortion, so a state with two may lie lower than any here, which would deepen its level or add one.", "HSE06 often makes so wide a gap too narrow, by a few tenths of an eV or, in the widest, by over 2 eV, so levels may lie further from one edge or both than is given, and one just inside the true gap may be missed."]}, "run_times": {"this_property": ["Our DFT code, r²SCAN single point (16 atoms, 36 k-points): 23 s on 4 vCPUs (AMD EPYC).", "Our DFT code, HSE06 single point with band energies (16 atoms, 36 k-points, bands at 1 k-point): 5.1 min on 16 vCPUs (AMD EPYC).", "Our DFT code, r²SCAN single point with band energies (16 atoms, 60 k-points, bands at 4 k-points): 17 s on 16 vCPUs (AMD EPYC).", "Our DFT code, r²SCAN DFPT Γ-point phonons, permittivity and Born charges with their ground state (16 atoms, 48 k-points, further k-points of its own for the field's response): 3.4 min on 16 vCPUs (AMD EPYC).", "pydefect, finite-size charge corrections, 12 runs: 2 to 3 s each on 4 vCPUs (AMD EPYC), summing to 28 s.", "Its runs, timed or not, include those on the perfect crystal, and the semilocal search for the defect's structures."]}}